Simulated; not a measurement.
{"formula": "Ti2FeRh2CuAl2", "space_group": "P-4m2", "property": "altermagnetism and spin splitting", "method": {"name": "r²SCAN", "program": "dft", "known_error": "Its classing of a given order agreed with a second analysis for all 137 antiferromagnets in our tests, so it is as sure as the calculated order and structure."}, "notes": ["In the calculated order, spins are opposed in all of the Fe–Fe pairs at 4.24 Å and in none at 6.00 Å. The real crystal's pattern can be another.", "The remaining notes are on the crystal's structure and ground state.", "r²SCAN puts the magnetic metals Cr, Fe and Co too low in energy beside many of their compounds, so one that has been made can seem unstable, most of all where that element is among its competing phases.", "r²SCAN can give a metal moments that are too large, or that the real one lacks, and can choose the wrong order."], "values": {"is_altermagnet": false, "largest_spin_moment_within_a_sphere_μB": 1.78}, "structure": {"cell": {"a": 4.24, "c": 6.038}, "sites": [["Ti", "2g", 0, 0.5, 0.2414], ["Fe", "1a", 0, 0, 0], ["Rh", "1b", 0.5, 0.5, 0], ["Rh", "1d", 0, 0, 0.5], ["Cu", "1c", 0.5, 0.5, 0.5], ["Al", "2g", 0, 0.5, 0.7509]], "relaxed_in": "r²SCAN", "starting_structure": "a calculated one from the Open Quantum Materials Database"}, "ground_state": {"method": "r²SCAN", "program": "dft", "energy_above_hull_meV_per_atom": 12, "magnetic_order": "antiferromagnetic"}, "notes_on_the_results": {"notes": ["It isn't an altermagnet, since a translation takes one spin's atoms to the other's, which makes the two spins' bands the same at every k-point. None of the orders that were searched is one."]}}